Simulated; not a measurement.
{"formula": "AgAsS", "space_group": "Pnma", "property": "spin–orbit splittings at the band edges", "method": {"name": "r²SCAN with spin–orbit coupling", "program": "dft", "known_error": "In our tests on 11 semiconductors with no atom heavier than tellurium, r²SCAN's split-off energies were typically 5% under the measured ones (in Carrier and Wei, arXiv:cond-mat/0403409), while its gaps are usually too narrow, and its spin splittings have had only one test against measurement (Sakano et al., arXiv:1205.3005)."}, "notes": ["The bands, and so the gap, were made self-consistent with spin–orbit coupling, with no atom moved.", "The crystal has an inversion, which with time reversal keeps every level twofold, so no band's spins are split.", "Coordinates of k are in the reciprocal axes of the conventional cell.", "The remaining notes are on the crystal's structure and ground state.", "r²SCAN puts Cu's and Ag's filled d levels too high, so such a compound's gap is typically 0.6 to 1.1 eV too narrow, and can close."], "values": {"r²SCAN_gap_without_the_coupling_eV": 0.11, "r²SCAN_gap_with_the_coupling_eV": 0.11, "valence_top_at": "Γ", "conduction_bottom_at": "near k = (0, 0, 0.21)", "valence_spin_splitting_meV": 0, "valence_spin_splitting_coefficient_α_eV_Å": 0, "conduction_spin_splitting_meV": 0, "conduction_spin_splitting_coefficient_α_eV_Å": 0}, "structure": {"cell": {"a": 12.024, "b": 3.862, "c": 6.052}, "sites": [["Ag", "4c", 0.165, 0.25, 0.0661], ["As", "4c", 0.0105, 0.25, 0.3649], ["S", "4c", 0.343, 0.25, 0.2902]], "relaxed_in": "r²SCAN", "starting_structure": "a calculated one from the Materials Project"}, "ground_state": {"method": "r²SCAN", "program": "dft", "energy_above_hull_meV_per_atom": 17, "magnetic_order": "none"}, "notes_on_the_results": {"notes": ["Without the coupling, neither edge is a threefold level that lies clear of the other bands, so no split-off energy is given."]}, "run_times": {"this_property": ["r²SCAN+SOC single point with band energies (12 atoms, 60 k-points, with a search for the band edges): 6.5 min on 16 vCPUs (AMD EPYC)."]}}